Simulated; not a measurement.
{"formula": "CsCu3Zn2V2O10Cl", "space_group": "C2", "property": "magnetic ground state among collinear orders", "method": {"name": "r²SCAN+U (U = 3 eV on Cu and 1 eV on V)", "program": "dft", "known_error": "It can choose the wrong order, or give one to a crystal that really has none, and on three antiferromagnets of divalent Cu in our tests, r²SCAN with a U made the strongest coupling 1.3 to 1.9 times the measured one. Its competing phases and elements may have used any of our builds. Put on one zero, their energies agreed within 0.13 meV per atom in nine of ten, but about one magnetic run in fifty ended in another state."}, "notes": ["The moments are spins alone, and a site's is that within a sphere whose radius is about 0.4 of its atom's shortest bond.", "A label such as Cu1 counts that element's sites, in the structure's order.", "In our tests on ten oxides and oxychlorides of divalent Cu, the gap in r²SCAN with a U missed measured ones by 0.4 eV on average, and was from 1.0 too narrow to 0.4 too wide."], "caution": "Some of these results are doubtful; see the notes after them.", "structure": {"cell": {"a": 10.939, "b": 6.402, "c": 8.48, "beta": 90.09}, "sites": [["Cs", "2a", 0, 0, 0], ["Cu", "2b", 0, 0.5259, 0.5], ["Cu", "4c", 0.2429, 0.7657, 0.4997], ["Zn", "4c", 0.1671, 0.5073, 0.2258], ["V", "4c", 0.1683, 0.5078, 0.8017], ["O", "4c", 0.0176, 0.5047, 0.7395], ["O", "4c", 0.1678, 0.5086, 0.4632], ["O", "4c", 0.1706, 0.5082, 0.9985], ["O", "4c", 0.2408, 0.7329, 0.7369], ["O", "4c", 0.2449, 0.2867, 0.7374], ["Cl", "2b", 0, 0.9528, 0.5]], "relaxed_in": "r²SCAN+U (U = 3 eV on Cu and 1 eV on V)", "starting_structure": "a calculated one from the Open Quantum Materials Database"}, "values": {"magnetic_order": "antiferromagnetic", "kind_of_order_is_decided_in_this_method": true, "net_moment_μB_per_formula_unit": 0.0, "site_moments_μB": {"Cu1": [0.67, -0.67], "Cu2": [0.67, -0.67], "O2": [0.06, -0.06], "O4": [0.05, -0.05], "O5": [0.05, -0.05], "O1": [0.05, -0.05]}, "list_of_orders": [{"order": "the ground state's order (spins opposed in 2/3 of the Cu–Cu pairs at 3.17 Å, 1/3 at 5.50 Å and none at 8.49 Å)", "energy_meV_per_magnetic_atom": -8.2}, {"order": "spins opposed in 2/3 of the Cu–Cu pairs at 3.17 Å, 2/3 at 5.50 Å and none at 8.49 Å", "energy_meV_per_magnetic_atom": -8.0}, {"order": "spins opposed in 1/3 of the Cu–Cu pairs at 3.17 Å, 2/3 at 5.50 Å and all at 8.49 Å", "energy_meV_per_magnetic_atom": -5.5}, {"order": "spins opposed in none of the Cu–Cu pairs at 3.17 Å, none at 5.50 Å and all at 8.49 Å", "energy_meV_per_magnetic_atom": -0.2}, {"order": "parallel spins", "energy_meV_per_magnetic_atom": 0}]}, "ground_state": {"method": "r²SCAN+U", "program": "dft", "energy_above_hull_meV_per_atom": 11}, "notes_on_the_results": {"notes": ["By their coarse meshes of k-points, the list's energies can be several meV off.", "The crystal's relaxation began in space group P-3m1 with 19 atoms in the primitive cell, and didn't keep that symmetry.", "Spins are parallel out to 3.07 Å, and opposed in all of the Cu2–Cu2 pairs at 3.20 Å and in all of the Cu1–Cu2 pairs at 3.27 Å. The spins form (010) layers 1.7 Å apart, two up and two down.", "This is the lowest state found from six collinear starts. The list's distances and energies, per Cu, are from rougher runs with fewer k-points, on the structure relaxed from parallel spins. With the two compared states relaxed and with the full k-points, this state lies 17.7 meV per Cu below parallel spins. The list leaves out the state without moments, which lies at +433.", "The electrons with a U may settle in several states, and this is the lowest that a search found in this cell."]}}